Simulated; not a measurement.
{"formula": "Zr4CN", "space_group": "I4_1md", "property": "plasma frequency and Fermi velocity", "method": {"name": "r²SCAN", "program": "The DFT code and BoltzTraP2 26.3.1", "known_error": "In our tests on 28 metals, its plasma frequencies missed the measured ones by 13% in the median and were mostly too high, most of all in the magnets Fe and FeSn, at 1.7 and 2.6 times the measured."}, "notes": ["BoltzTraP2 interpolated the bands from 265 irreducible k-points. The sums over the Fermi surface are at 300 K, without spin–orbit coupling. The plasma frequency is Drude's, unscreened. All electrons are taken to have one mean free path λ, which isn't calculated. Correlations that make electrons heavier are left out."], "values": {"plasma_frequency_eV": 3.32, "rms_fermi_velocity_1e5_m_per_s": 3.33, "resistivity_times_mean_free_path_1e-16_ohm_m2": 16.5, "lowest_plasma_frequency_eV": 3.23, "highest_plasma_frequency_eV": 3.48, "resistivity_times_mean_free_path_along_best_axis_1e-16_ohm_m2": 14.8, "resistivity_times_mean_free_path_along_worst_axis_1e-16_ohm_m2": 17.5}, "structure": {"cell": {"a": 7.719, "c": 6.709}, "sites": [["Zr", "8b", 0, 0.2016, 0], ["Zr", "8b", 0, 0.2035, 0.4925], ["C", "4a", 0, 0, 0.7421], ["N", "4a", 0, 0, 0.2507]], "relaxed_in": "r²SCAN", "starting_structure": "a calculated one from the Alexandria database"}, "ground_state": {"method": "r²SCAN", "program": "dft", "energy_above_hull_meV_per_atom": 33, "magnetic_order": "none"}, "notes_on_the_results": {"notes": ["The plasma frequency is 3.23 eV in the ab plane and 3.48 along c, with a root mean square of 3.32.", "The resistivity times λ is 17.5 × 10⁻¹⁶ Ω m² in the ab plane and 14.8 along c, with a harmonic mean of 16.5."]}, "run_times": {"this_property": ["r²SCAN single point with band energies (12 atoms, 6×6×6 k-mesh, bands at 46 k-points): 22 s on 4 vCPUs (AMD EPYC).", "r²SCAN single point with band energies, 4 runs (12 atoms, 6×6×6 k-mesh): from 10 s (bands at 102 k-points) to 20 s (bands at 320 k-points) on 16 vCPUs (AMD EPYC), summing to 66 s.", "BoltzTraP2, band interpolation and Boltzmann transport, 3 runs (12 atoms, 8 bands): from 3 s (46 irreducible k-points) to 4 s (265 irreducible k-points) on 4 vCPUs (AMD EPYC), summing to 11 s.", "Together these used 20 vCPU-minutes."]}}